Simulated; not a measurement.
{"formula": "Mg2Au4GaSn", "space_group": "R-3m", "property": "Bader charges", "method": {"name": "r²SCAN, with Bader's analysis of the density", "program": "our DFT code", "known_error": "In our tests on over 100 crystals, our DFT code's and VASP's mean charges of an element differed by 0.01 e in the median, and by about 0.3 e at most, in perchlorates, where our DFT code's match a calculation with all the electrons."}, "notes": ["Sites are numbered by element in the order of the structure's list, and are given only where an element's atoms differ by 0.05 e or more.", "A Bader charge is not an oxidation state: in a salt it's usually smaller, and in an alloy it also counts how the atoms share the space.", "Our own script averages the atoms' charges, and gives any maximum of the density on a bond between two like atoms of a non-metal or metalloid to those atoms.", "Electrons between the atoms, as in an electride, count as an atom's unless the density has a maximum there.", "The values leave out spin–orbit coupling."], "structure": {"cell": {"a": 4.651, "c": 23.408}, "sites": [["Mg", "6c", 0, 0, 0.2501], ["Au", "6c", 0, 0, 0.1167], ["Au", "6c", 0, 0, 0.3684], ["Ga", "3a", 0, 0, 0], ["Sn", "3b", 0, 0, 0.5]], "relaxed_in": "r²SCAN", "starting_structure": "a calculated one from the Alexandria database"}, "values": {"mean_charges_e": {"Mg": 1.65, "Au": -1.07, "Ga": 0.56, "Sn": 0.41}, "charges_of_unlike_sites_e": {"Au1": -1.17, "Au2": -0.96}, "mean_basin_volumes_Å3": {"Mg": 5.8, "Au": 25.1, "Ga": 13.8, "Sn": 20.4}}, "ground_state": {"method": "r²SCAN", "program": "our DFT code", "energy_above_hull_meV_per_atom": 95, "magnetic_order": "none"}, "run_times": {"this_property": ["Our DFT code, r²SCAN single point with Bader charges (8 atoms, 784 k-points): 32 s on 4 vCPUs (Intel Xeon)."]}}